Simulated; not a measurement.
{"material": "amorphous Zr₀.₈Y₀.₂O₁.₉ on 4H-SiC", "family": "amorphous insulators on GaN and silicon carbide", "design": {"channel": "4H-SiC", "host": "Zr", "guest": "Y", "share": 0.2, "nitrogen": 0}, "what": "one periodic stack of amorphous Zr₀.₈Y₀.₂O₁.₉ and 4H-SiC(0001), with two interfaces", "formula": "Y6Zr24C120H24O69Si120", "method": "Quenched from the melt with the learned potential PET-MAD, and partly relaxed in r²SCAN with the channel's inner planes held. The barriers use this stack's line-up, HSE06 edges for the channel, and dielectric-dependent PBE0 edges for the vibrating glass. The channel is two mirrored halves, whose backs are capped with hydrogen and face each other across a gap.", "check_against_measurements": {"summary": "Barriers for holes were compared with 18 photoemission values from three groups, mostly of simple oxides on GaN. A change of insulator within one group's values was 0.63 eV off, against 1.03 eV for predicting no change, but among the metal oxides alone it was hardly better than predicting no change. Barriers for electrons failed the same check (1.6 eV off, no better than no change), and oxynitrides, the interface's own dipole and the other properties are unchecked.", "properties": {"barrier for holes": {"bar": "missed, with an error in a change of 0.63 eV, where 0.5 was allowed and predicting no change gives 1.03", "least_change_taken_as_resolved": "0.65 eV"}}, "failed": {"barrier for electrons": "an error in a change of 1.63 eV, against a bar of 0.50 and 1.60 for predicting no change"}}, "known_limit": "Against 12 measured cases on GaN and SiC, ten of this method's conduction edges were within about 0.8 eV, as often high as low. MgO's was about 3 eV too low, and that of an oxide of Al and Ti 1.5 eV too high. So a change in the barrier for electrons between insulators was no better than predicting none.", "caveats": ["By our own rule, a cell is partly crystallised if its cations' strongest Bragg peak is over half a perfect crystal's. Glassy ones have 0.15 to 0.4 of it, and some lie between.", "The hybrid's gaps of these glasses can miss those of real films by about 2 eV either way. Silica's is 9.9 eV against a measured 8.9 (Afanas'ev and Stesmans, 2000), and MgO's barriers on GaN are 2.3 eV for holes and 0.1 for electrons, against a measured 1.2 and 2.8 (Supardan and colleagues, 2019)."], "quench_ps": 13.8, "partly_crystallised": false, "strongest_bragg_peak_of_the_cations": 0.336, "barriers_ev": {"electrons": 0.321, "holes": 2.135}, "r2scan_gap_at_one_k_point_ev": 2.428, "largest_force_left_ev_angstrom": 0.082, "structure_from_learned_potential": {"lattice_angstrom": [[9.228, 5.328, 0.0], [-9.228, 5.328, 0.0], [0.0, 0.0, 44.462]], "sites_fractional": [["Si", 0.9996, 0.5034, 0.6159], ["Si", 0.165, 0.8319, 0.6171], ["Si", 0.0014, 0.9994, 0.6164], ["Si", 0.1592, 0.3308, 0.6157], ["Si", 0.3328, 0.6675, 0.6158], ["Si", 0.3323, 0.1706, 0.6166], ["Si", 0.499, 0.4998, 0.6155], ["Si", 0.6636, 0.8365, 0.6152], ["Si", 0.4975, 1.0, 0.6159], ["Si", 0.6621, 0.33, 0.6167], ["Si", 0.8294, 0.6694, 0.6167], ["Si", 0.8279, 0.1655, 0.6166], ["C", 0.1665, 0.6682, 0.6019], ["C", 0.33, 0.0011, 0.6032], ["C", 0.165, 0.1672, 0.602], ["C", 0.33, 0.498, 0.6029], ["C", 0.4975, 0.8341, 0.6013], ["C", 0.4986, 0.3337, 0.6018], ["C", 0.664, 0.6683, 0.6018], ["C", 0.8343, 0.0017, 0.6029], ["C", 0.6642, 0.1659, 0.6017], ["C", 0.8299, 0.501, 0.6035], ["C", 0.999, 0.8322, 0.6025], ["C", 0.9948, 0.3333, 0.6021], ["Si", 0.1666, 0.6672, 0.5597], ["Si", 0.3324, 0.0001, 0.5601], ["Si", 0.1665, 0.1667, 0.5597], ["Si", 0.3327, 0.4995, 0.5599], ["Si", 0.4994, 0.8335, 0.5594], ["Si", 0.4997, 0.3332, 0.5596], ["Si", 0.6663, 0.6669, 0.5596], ["Si", 0.8337, 0.0006, 0.5599], ["Si", 0.6664, 0.1666, 0.5596], ["Si", 0.8326, 0.5002, 0.5602], ["Si", 0.9999, 0.833, 0.5599], ["Si", 0.9988, 0.3332, 0.5597], ["C", 0.1667, 0.5, 0.5457], ["C", 0.3333, 0.8333, 0.5457], ["C", 0.1667, 1.0, 0.5457], ["C", 0.3333, 0.3333, 0.5457], ["C", 0.5, 0.6667, 0.5457], ["C", 0.5, 0.1667, 0.5457], ["C", 0.6667, 0.5, 0.5457], ["C", 0.8333, 0.8333, 0.5457], ["C", 0.6667, 1.0, 0.5457], ["C", 0.8333, 0.3333, 0.5457], ["C", 0.0, 0.6667, 0.5457], ["C", 0.0, 0.1667, 0.5457], ["Si", 0.1667, 0.5, 0.5031], ["Si", 0.3333, 0.8333, 0.5031], ["Si", 0.1667, 1.0, 0.5031], ["Si", 0.3333, 0.3333, 0.5031], ["Si", 0.5, 0.6667, 0.5031], ["Si", 0.5, 0.1667, 0.5031], ["Si", 0.6667, 0.5, 0.5031], ["Si", 0.8333, 0.8333, 0.5031], ["Si", 0.6667, 1.0, 0.5031], ["Si", 0.8333, 0.3333, 0.5031], ["Si", 0.0, 0.6667, 0.5031], ["Si", 0.0, 0.1667, 0.5031], ["C", 0.1667, 0.6667, 0.4889], ["C", 0.3333, 0.0, 0.4889], ["C", 0.1667, 0.1667, 0.4889], ["C", 0.3333, 0.5, 0.4889], ["C", 0.5, 0.8333, 0.4889], ["C", 0.5, 0.3333, 0.4889], ["C", 0.6667, 0.6667, 0.4889], ["C", 0.8333, 0.0, 0.4889], ["C", 0.6667, 0.1667, 0.4889], ["C", 0.8333, 0.5, 0.4889], ["C", 0.0, 0.8333, 0.4889], ["C", 0.0, 0.3333, 0.4889], ["Si", 0.1667, 0.6667, 0.4464], ["Si", 0.3333, 0.0, 0.4464], ["Si", 0.1667, 0.1667, 0.4464], ["Si", 0.3333, 0.5, 0.4464], ["Si", 0.5, 0.8333, 0.4464], ["Si", 0.5, 0.3333, 0.4464], ["Si", 0.6667, 0.6667, 0.4464], ["Si", 0.8333, 0.0, 0.4464], ["Si", 0.6667, 0.1667, 0.4464], ["Si", 0.8333, 0.5, 0.4464], ["Si", 0.0, 0.8333, 0.4464], ["Si", 0.0, 0.3333, 0.4464], ["C", 1.0, 0.5, 0.4324], ["C", 0.1667, 0.8333, 0.4324], ["C", 0.0, 0.0, 0.4324], ["C", 0.1667, 0.3333, 0.4324], ["C", 0.3333, 0.6667, 0.4324], ["C", 0.3333, 0.1667, 0.4324], ["C", 0.5, 0.5, 0.4324], ["C", 0.6667, 0.8333, 0.4324], ["C", 0.5, 1.0, 0.4324], ["C", 0.6667, 0.3333, 0.4324], ["C", 0.8333, 0.6667, 0.4324], ["C", 0.8333, 0.1667, 0.4324], ["Si", 1.0, 0.5, 0.3898], ["Si", 0.1667, 0.8333, 0.3898], ["Si", 0.0, 0.0, 0.3898], ["Si", 0.1667, 0.3333, 0.3898], ["Si", 0.3333, 0.6667, 0.3898], ["Si", 0.3333, 0.1667, 0.3898], ["Si", 0.5, 0.5, 0.3898], ["Si", 0.6667, 0.8333, 0.3898], ["Si", 0.5, 1.0, 0.3898], ["Si", 0.6667, 0.3333, 0.3898], ["Si", 0.8333, 0.6667, 0.3898], ["Si", 0.8333, 0.1667, 0.3898], ["C", 0.1667, 0.6667, 0.3756], ["C", 0.3333, 0.0, 0.3756], ["C", 0.1667, 0.1667, 0.3756], ["C", 0.3333, 0.5, 0.3756], ["C", 0.5, 0.8333, 0.3756], ["C", 0.5, 0.3333, 0.3756], ["C", 0.6667, 0.6667, 0.3756], ["C", 0.8333, 0.0, 0.3756], ["C", 0.6667, 0.1667, 0.3756], ["C", 0.8333, 0.5, 0.3756], ["C", 0.0, 0.8333, 0.3756], ["C", 0.0, 0.3333, 0.3756], ["H", 0.1667, 0.6667, 0.3516], ["H", 0.3333, 0.0, 0.3516], ["H", 0.1667, 0.1667, 0.3516], ["H", 0.3333, 0.5, 0.3516], ["H", 0.5, 0.8333, 0.3516], ["H", 0.5, 0.3333, 0.3516], ["H", 0.6667, 0.6667, 0.3516], ["H", 0.8333, 0.0, 0.3516], ["H", 0.6667, 0.1667, 0.3516], ["H", 0.8333, 0.5, 0.3516], ["H", 0.0, 0.8333, 0.3516], ["H", 0.0, 0.3333, 0.3516], ["Si", 0.0003, 0.5024, 0.0009], ["Si", 0.1712, 0.8387, 0.0003], ["Si", 0.0045, 0.0065, 0.9978], ["Si", 0.1692, 0.34, 0.9988], ["Si", 0.3375, 0.6711, 0.0004], ["Si", 0.3341, 0.1725, 0.9997], ["Si", 0.5044, 0.5025, 0.9984], ["Si", 0.6724, 0.8338, 0.9998], ["Si", 0.5007, 0.0012, 0.9996], ["Si", 0.6635, 0.3327, 0.0009], ["Si", 0.842, 0.6739, 0.9985], ["Si", 0.8356, 0.169, 0.9991], ["C", 0.1684, 0.6693, 0.0141], ["C", 0.3365, 0.0046, 0.0141], ["C", 0.167, 0.1723, 0.0132], ["C", 0.3363, 0.5029, 0.0132], ["C", 0.5043, 0.8362, 0.0137], ["C", 0.5005, 0.3362, 0.0145], ["C", 0.672, 0.6681, 0.0136], ["C", 0.8373, 0.0038, 0.0132], ["C", 0.6687, 0.1672, 0.0138], ["C", 0.8338, 0.5027, 0.0134], ["C", 0.0043, 0.84, 0.0134], ["C", 0.0012, 0.3354, 0.0137], ["Si", 0.1669, 0.6671, 0.0567], ["Si", 0.334, 0.0009, 0.0565], ["Si", 0.1663, 0.1677, 0.0561], ["Si", 0.3339, 0.5001, 0.0561], ["Si", 0.5008, 0.8338, 0.0564], ["Si", 0.4999, 0.334, 0.0566], ["Si", 0.6678, 0.6667, 0.0561], ["Si", 0.8343, 0.0007, 0.0561], ["Si", 0.667, 0.1664, 0.0565], ["Si", 0.8331, 0.5008, 0.0564], ["Si", 0.0004, 0.8349, 0.0562], ["Si", 0.0001, 0.3332, 0.0565], ["C", 0.1667, 0.5, 0.0707], ["C", 0.3333, 0.8333, 0.0707], ["C", 0.1667, 1.0, 0.0707], ["C", 0.3333, 0.3333, 0.0707], ["C", 0.5, 0.6667, 0.0707], ["C", 0.5, 0.1667, 0.0707], ["C", 0.6667, 0.5, 0.0707], ["C", 0.8333, 0.8333, 0.0707], ["C", 0.6667, 1.0, 0.0707], ["C", 0.8333, 0.3333, 0.0707], ["C", 0.0, 0.6667, 0.0707], ["C", 0.0, 0.1667, 0.0707], ["Si", 0.1667, 0.5, 0.1133], ["Si", 0.3333, 0.8333, 0.1133], ["Si", 0.1667, 1.0, 0.1133], ["Si", 0.3333, 0.3333, 0.1133], ["Si", 0.5, 0.6667, 0.1133], ["Si", 0.5, 0.1667, 0.1133], ["Si", 0.6667, 0.5, 0.1133], ["Si", 0.8333, 0.8333, 0.1133], ["Si", 0.6667, 1.0, 0.1133], ["Si", 0.8333, 0.3333, 0.1133], ["Si", 0.0, 0.6667, 0.1133], ["Si", 0.0, 0.1667, 0.1133], ["C", 0.1667, 0.6667, 0.1274], ["C", 0.3333, 0.0, 0.1274], ["C", 0.1667, 0.1667, 0.1274], ["C", 0.3333, 0.5, 0.1274], ["C", 0.5, 0.8333, 0.1274], ["C", 0.5, 0.3333, 0.1274], ["C", 0.6667, 0.6667, 0.1274], ["C", 0.8333, 0.0, 0.1274], ["C", 0.6667, 0.1667, 0.1274], ["C", 0.8333, 0.5, 0.1274], ["C", 0.0, 0.8333, 0.1274], ["C", 0.0, 0.3333, 0.1274], ["Si", 0.1667, 0.6667, 0.1699], ["Si", 0.3333, 0.0, 0.1699], ["Si", 0.1667, 0.1667, 0.1699], ["Si", 0.3333, 0.5, 0.1699], ["Si", 0.5, 0.8333, 0.1699], ["Si", 0.5, 0.3333, 0.1699], ["Si", 0.6667, 0.6667, 0.1699], ["Si", 0.8333, 0.0, 0.1699], ["Si", 0.6667, 0.1667, 0.1699], ["Si", 0.8333, 0.5, 0.1699], ["Si", 0.0, 0.8333, 0.1699], ["Si", 0.0, 0.3333, 0.1699], ["C", 1.0, 0.5, 0.1839], ["C", 0.1667, 0.8333, 0.1839], ["C", 0.0, 0.0, 0.1839], ["C", 0.1667, 0.3333, 0.1839], ["C", 0.3333, 0.6667, 0.1839], ["C", 0.3333, 0.1667, 0.1839], ["C", 0.5, 0.5, 0.1839], ["C", 0.6667, 0.8333, 0.1839], ["C", 0.5, 1.0, 0.1839], ["C", 0.6667, 0.3333, 0.1839], ["C", 0.8333, 0.6667, 0.1839], ["C", 0.8333, 0.1667, 0.1839], ["Si", 1.0, 0.5, 0.2265], ["Si", 0.1667, 0.8333, 0.2265], ["Si", 0.0, 0.0, 0.2265], ["Si", 0.1667, 0.3333, 0.2265], ["Si", 0.3333, 0.6667, 0.2265], ["Si", 0.3333, 0.1667, 0.2265], ["Si", 0.5, 0.5, 0.2265], ["Si", 0.6667, 0.8333, 0.2265], ["Si", 0.5, 1.0, 0.2265], ["Si", 0.6667, 0.3333, 0.2265], ["Si", 0.8333, 0.6667, 0.2265], ["Si", 0.8333, 0.1667, 0.2265], ["C", 0.1667, 0.6667, 0.2407], ["C", 0.3333, 0.0, 0.2407], ["C", 0.1667, 0.1667, 0.2407], ["C", 0.3333, 0.5, 0.2407], ["C", 0.5, 0.8333, 0.2407], ["C", 0.5, 0.3333, 0.2407], ["C", 0.6667, 0.6667, 0.2407], ["C", 0.8333, 0.0, 0.2407], ["C", 0.6667, 0.1667, 0.2407], ["C", 0.8333, 0.5, 0.2407], ["C", 0.0, 0.8333, 0.2407], ["C", 0.0, 0.3333, 0.2407], ["H", 0.1667, 0.6667, 0.2648], ["H", 0.3333, 0.0, 0.2648], ["H", 0.1667, 0.1667, 0.2648], ["H", 0.3333, 0.5, 0.2648], ["H", 0.5, 0.8333, 0.2648], ["H", 0.5, 0.3333, 0.2648], ["H", 0.6667, 0.6667, 0.2648], ["H", 0.8333, 0.0, 0.2648], ["H", 0.6667, 0.1667, 0.2648], ["H", 0.8333, 0.5, 0.2648], ["H", 0.0, 0.8333, 0.2648], ["H", 0.0, 0.3333, 0.2648], ["O", 0.1732, 0.6972, 0.8485], ["O", 0.6481, 0.8417, 0.8524], ["Zr", 0.719, 0.6546, 0.7453], ["O", 0.8403, 0.1722, 0.9609], ["Zr", 0.859, 0.9207, 0.8668], ["O", 0.0295, 0.2212, 0.7114], ["O", 0.6844, 0.8329, 0.9634], ["O", 0.5628, 0.5391, 0.8849], ["O", 0.5662, 0.7709, 0.9096], ["O", 0.7906, 0.513, 0.7548], ["O", 0.9468, 0.0905, 0.8388], ["O", 0.8831, 0.5272, 0.8566], ["Zr", 0.9916, 0.7275, 0.8352], ["O", 0.4995, 0.0007, 0.6522], ["O", 0.8648, 0.6896, 0.9612], ["Zr", 0.2377, 0.7086, 0.6869], ["O", 0.1014, 0.0057, 0.7094], ["Zr", 0.4528, 0.375, 0.7987], ["O", 0.413, 0.8611, 0.7078], ["Y", 0.6975, 0.2827, 0.7493], ["O", 0.9346, 0.7885, 0.7524], ["O", 0.7207, 0.8489, 0.7652], ["O", 0.1727, 0.8404, 0.9637], ["O", 0.334, 0.671, 0.6523], ["O", 0.3312, 0.1801, 0.9637], ["O", 0.2726, 0.2332, 0.8286], ["O", 0.7992, 0.2949, 0.7034], ["O", 0.3389, 0.3261, 0.7057], ["O", 0.5064, 0.273, 0.7714], ["Y", 0.9325, 0.0028, 0.7421], ["O", 0.2247, 0.979, 0.9073], ["O", 0.7546, 0.4794, 0.912], ["O", 0.2164, 0.6305, 0.7559], ["O", 0.6607, 0.1755, 0.9125], ["O", 0.6545, 0.3167, 0.9642], ["Y", 0.2587, 0.6347, 0.8055], ["O", 0.8192, 0.7629, 0.8277], ["O", 0.535, 0.6836, 0.7207], ["O", 0.6434, 0.3137, 0.6531], ["Zr", 0.4677, 0.6514, 0.875], ["Zr", 0.9933, 0.8252, 0.6843], ["O", 0.9937, 0.3587, 0.9108], ["Zr", 0.0498, 0.8031, 0.9275], ["Zr", 0.2409, 0.1145, 0.8718], ["O", 0.1582, 0.3523, 0.9605], ["Zr", 0.6227, 0.0949, 0.6881], ["O", 0.8881, 0.7967, 0.9], ["O", 0.1561, 0.5022, 0.7035], ["O", 0.0283, 0.1875, 0.7726], ["O", 0.0702, 0.7054, 0.7962], ["Zr", 0.1336, 0.4003, 0.7469], ["O", 0.5968, 0.4102, 0.8298], ["Y", 0.6761, 0.6515, 0.9319], ["O", 0.8251, 0.6885, 0.6537], ["O", 0.4565, 0.2261, 0.883], ["O", 0.3335, 0.1913, 0.6537], ["O", 0.1577, 0.8193, 0.6548], ["O", 0.0101, 0.5086, 0.6526], ["O", 0.0839, 0.6457, 0.9113], ["O", 0.8123, 0.8184, 0.7046], ["O", 0.9955, 0.4944, 0.9635], ["O", 0.0956, 0.4222, 0.833], ["Zr", 0.0216, 0.1736, 0.9304], ["O", 0.6564, 0.8384, 0.6518], ["O", 0.5268, 0.1872, 0.7095], ["Zr", 0.6302, 0.7584, 0.8092], ["O", 0.06, 0.7048, 0.7086], ["O", 0.6549, 0.527, 0.7051], ["O", 0.0794, 0.9293, 0.8526], ["O", 0.4998, 0.9993, 0.9625], ["O", 0.8175, 0.167, 0.654], ["Zr", 0.6416, 0.4121, 0.8725], ["O", 0.2639, 0.5542, 0.8928], ["Zr", 0.0117, 0.6342, 0.7541], ["Zr", 0.0983, 0.2494, 0.8153], ["O", 0.5135, 0.5076, 0.9622], ["O", 0.1326, 0.3122, 0.6526], ["O", 0.2646, 0.4243, 0.7835], ["O", 0.0118, 0.0219, 0.9602], ["Zr", 0.5136, 0.3394, 0.6851], ["O", 0.854, 0.0382, 0.904], ["O", 0.5108, 0.5037, 0.6527], ["O", 0.1529, 0.1999, 0.8958], ["O", 0.3297, 0.6697, 0.9634], ["Zr", 0.1698, 0.1842, 0.6838], ["O", 0.436, 0.6081, 0.8293], ["O", 0.6717, 0.0389, 0.7309], ["O", 0.9566, 0.4057, 0.7574], ["Y", 0.4387, 0.1275, 0.9321], ["Zr", 0.9748, 0.3445, 0.6808], ["Zr", 0.6282, 0.6851, 0.6806], ["O", 0.0212, 0.9981, 0.6532], ["Zr", 0.1767, 0.5406, 0.9361], ["O", 0.5853, 0.5814, 0.7819], ["Zr", 0.809, 0.351, 0.9337], ["Zr", 0.0621, 0.5122, 0.8709], ["O", 0.4799, 0.8147, 0.789], ["Zr", 0.5229, 0.8374, 0.7445], ["Y", 0.6566, 0.9765, 0.9323]]}, "structure_after_r2scan": {"lattice_angstrom": [[9.228, 5.328, 0.0], [-9.228, 5.328, 0.0], [0.0, 0.0, 44.462]], "sites_fractional": [["Si", 0.001, 0.5021, 0.6162], ["Si", 0.165, 0.8299, 0.6171], ["Si", 0.0014, 0.9973, 0.6164], ["Si", 0.1603, 0.3287, 0.6159], ["Si", 0.3336, 0.6655, 0.6161], ["Si", 0.3322, 0.168, 0.6166], ["Si", 0.4988, 0.4977, 0.6156], ["Si", 0.6641, 0.8348, 0.6155], ["Si", 0.4974, 0.9973, 0.6163], ["Si", 0.6625, 0.3269, 0.6169], ["Si", 0.829, 0.6669, 0.6167], ["Si", 0.8287, 0.1638, 0.6162], ["C", 0.1672, 0.6666, 0.602], ["C", 0.3304, 0.9992, 0.6034], ["C", 0.1652, 0.1652, 0.6021], ["C", 0.3303, 0.4962, 0.6029], ["C", 0.4979, 0.8324, 0.6016], ["C", 0.4992, 0.3319, 0.6021], ["C", 0.6639, 0.6665, 0.602], ["C", 0.8346, 0.9998, 0.6029], ["C", 0.6641, 0.1635, 0.6018], ["C", 0.8305, 0.4988, 0.6039], ["C", 0.9987, 0.8302, 0.6025], ["C", 0.996, 0.3322, 0.6023], ["Si", 0.1668, 0.6669, 0.5597], ["Si", 0.3326, 0.9997, 0.5602], ["Si", 0.1665, 0.1663, 0.5597], ["Si", 0.3327, 0.4991, 0.5599], ["Si", 0.4995, 0.8332, 0.5595], ["Si", 0.4998, 0.3329, 0.5597], ["Si", 0.6662, 0.6666, 0.5596], ["Si", 0.8338, 0.0001, 0.5599], ["Si", 0.6662, 0.1661, 0.5597], ["Si", 0.8326, 0.4997, 0.5603], ["Si", 0.9999, 0.8326, 0.5599], ["Si", 0.999, 0.333, 0.5598], ["C", 0.1667, 0.5, 0.5457], ["C", 0.3333, 0.8333, 0.5457], ["C", 0.1667, 1.0, 0.5457], ["C", 0.3333, 0.3333, 0.5457], ["C", 0.5, 0.6667, 0.5457], ["C", 0.5, 0.1667, 0.5457], ["C", 0.6667, 0.5, 0.5457], ["C", 0.8333, 0.8333, 0.5457], ["C", 0.6667, 1.0, 0.5457], ["C", 0.8333, 0.3333, 0.5457], ["C", 0.0, 0.6667, 0.5457], ["C", 0.0, 0.1667, 0.5457], ["Si", 0.1667, 0.5, 0.5031], ["Si", 0.3333, 0.8333, 0.5031], ["Si", 0.1667, 1.0, 0.5031], ["Si", 0.3333, 0.3333, 0.5031], ["Si", 0.5, 0.6667, 0.5031], ["Si", 0.5, 0.1667, 0.5031], ["Si", 0.6667, 0.5, 0.5031], ["Si", 0.8333, 0.8333, 0.5031], ["Si", 0.6667, 1.0, 0.5031], ["Si", 0.8333, 0.3333, 0.5031], ["Si", 0.0, 0.6667, 0.5031], ["Si", 0.0, 0.1667, 0.5031], ["C", 0.1667, 0.6667, 0.4889], ["C", 0.3333, 0.0, 0.4889], ["C", 0.1667, 0.1667, 0.4889], ["C", 0.3333, 0.5, 0.4889], ["C", 0.5, 0.8333, 0.4889], ["C", 0.5, 0.3333, 0.4889], ["C", 0.6667, 0.6667, 0.4889], ["C", 0.8333, 0.0, 0.4889], ["C", 0.6667, 0.1667, 0.4889], ["C", 0.8333, 0.5, 0.4889], ["C", 0.0, 0.8333, 0.4889], ["C", 0.0, 0.3333, 0.4889], ["Si", 0.1667, 0.6667, 0.4464], ["Si", 0.3333, 0.0, 0.4464], ["Si", 0.1667, 0.1667, 0.4464], ["Si", 0.3333, 0.5, 0.4464], ["Si", 0.5, 0.8333, 0.4464], ["Si", 0.5, 0.3333, 0.4464], ["Si", 0.6667, 0.6667, 0.4464], ["Si", 0.8333, 0.0, 0.4464], ["Si", 0.6667, 0.1667, 0.4464], ["Si", 0.8333, 0.5, 0.4464], ["Si", 0.0, 0.8333, 0.4464], ["Si", 0.0, 0.3333, 0.4464], ["C", 1.0, 0.5, 0.4324], ["C", 0.1667, 0.8333, 0.4324], ["C", 0.0, 0.0, 0.4324], ["C", 0.1667, 0.3333, 0.4324], ["C", 0.3333, 0.6667, 0.4324], ["C", 0.3333, 0.1667, 0.4324], ["C", 0.5, 0.5, 0.4324], ["C", 0.6667, 0.8333, 0.4324], ["C", 0.5, 1.0, 0.4324], ["C", 0.6667, 0.3333, 0.4324], ["C", 0.8333, 0.6667, 0.4324], ["C", 0.8333, 0.1667, 0.4324], ["Si", 1.0, 0.5, 0.3898], ["Si", 0.1667, 0.8333, 0.3898], ["Si", 0.0, 0.0, 0.3898], ["Si", 0.1667, 0.3333, 0.3898], ["Si", 0.3333, 0.6667, 0.3898], ["Si", 0.3333, 0.1667, 0.3898], ["Si", 0.5, 0.5, 0.3898], ["Si", 0.6667, 0.8333, 0.3898], ["Si", 0.5, 1.0, 0.3898], ["Si", 0.6667, 0.3333, 0.3898], ["Si", 0.8333, 0.6667, 0.3898], ["Si", 0.8333, 0.1667, 0.3898], ["C", 0.1667, 0.6667, 0.3756], ["C", 0.3333, 0.0, 0.3756], ["C", 0.1667, 0.1667, 0.3756], ["C", 0.3333, 0.5, 0.3756], ["C", 0.5, 0.8333, 0.3756], ["C", 0.5, 0.3333, 0.3756], ["C", 0.6667, 0.6667, 0.3756], ["C", 0.8333, 0.0, 0.3756], ["C", 0.6667, 0.1667, 0.3756], ["C", 0.8333, 0.5, 0.3756], ["C", 0.0, 0.8333, 0.3756], ["C", 0.0, 0.3333, 0.3756], ["H", 0.1667, 0.6667, 0.3516], ["H", 0.3333, 0.0, 0.3516], ["H", 0.1667, 0.1667, 0.3516], ["H", 0.3333, 0.5, 0.3516], ["H", 0.5, 0.8333, 0.3516], ["H", 0.5, 0.3333, 0.3516], ["H", 0.6667, 0.6667, 0.3516], ["H", 0.8333, 0.0, 0.3516], ["H", 0.6667, 0.1667, 0.3516], ["H", 0.8333, 0.5, 0.3516], ["H", 0.0, 0.8333, 0.3516], ["H", 0.0, 0.3333, 0.3516], ["Si", 0.9993, 0.4999, 0.0012], ["Si", 0.1695, 0.8364, 0.0005], ["Si", 0.0034, 0.0044, 0.9986], ["Si", 0.1683, 0.3374, 0.9993], ["Si", 0.3359, 0.6688, 0.0008], ["Si", 0.3338, 0.1706, 0.0002], ["Si", 0.5035, 0.5005, 0.9989], ["Si", 0.6709, 0.832, 0.0001], ["Si", 0.4999, 0.9996, 0.9999], ["Si", 0.6634, 0.3309, 0.0013], ["Si", 0.8407, 0.6717, 0.9989], ["Si", 0.8345, 0.1668, 0.9995], ["C", 0.1673, 0.6675, 0.0142], ["C", 0.3354, 0.0025, 0.0141], ["C", 0.1668, 0.1704, 0.0136], ["C", 0.3355, 0.5012, 0.0134], ["C", 0.503, 0.8343, 0.0138], ["C", 0.5003, 0.3345, 0.0148], ["C", 0.6711, 0.6668, 0.0138], ["C", 0.836, 0.0018, 0.0135], ["C", 0.668, 0.1656, 0.0141], ["C", 0.8333, 0.5011, 0.0136], ["C", 0.0034, 0.8382, 0.0137], ["C", 0.0005, 0.3336, 0.0139], ["Si", 0.1666, 0.6667, 0.0567], ["Si", 0.3338, 0.0005, 0.0565], ["Si", 0.1664, 0.1674, 0.0562], ["Si", 0.3336, 0.4996, 0.0562], ["Si", 0.5005, 0.8334, 0.0564], ["Si", 0.4999, 0.3336, 0.0567], ["Si", 0.6676, 0.6663, 0.0562], ["Si", 0.834, 0.0004, 0.0562], ["Si", 0.6668, 0.1659, 0.0565], ["Si", 0.8331, 0.5005, 0.0564], ["Si", 0.0002, 0.8345, 0.0563], ["Si", 0.9999, 0.3328, 0.0565], ["C", 0.1667, 0.5, 0.0707], ["C", 0.3333, 0.8333, 0.0707], ["C", 0.1667, 1.0, 0.0707], ["C", 0.3333, 0.3333, 0.0707], ["C", 0.5, 0.6667, 0.0707], ["C", 0.5, 0.1667, 0.0707], ["C", 0.6667, 0.5, 0.0707], ["C", 0.8333, 0.8333, 0.0707], ["C", 0.6667, 1.0, 0.0707], ["C", 0.8333, 0.3333, 0.0707], ["C", 0.0, 0.6667, 0.0707], ["C", 0.0, 0.1667, 0.0707], ["Si", 0.1667, 0.5, 0.1133], ["Si", 0.3333, 0.8333, 0.1133], ["Si", 0.1667, 1.0, 0.1133], ["Si", 0.3333, 0.3333, 0.1133], ["Si", 0.5, 0.6667, 0.1133], ["Si", 0.5, 0.1667, 0.1133], ["Si", 0.6667, 0.5, 0.1133], ["Si", 0.8333, 0.8333, 0.1133], ["Si", 0.6667, 1.0, 0.1133], ["Si", 0.8333, 0.3333, 0.1133], ["Si", 0.0, 0.6667, 0.1133], ["Si", 0.0, 0.1667, 0.1133], ["C", 0.1667, 0.6667, 0.1274], ["C", 0.3333, 0.0, 0.1274], ["C", 0.1667, 0.1667, 0.1274], ["C", 0.3333, 0.5, 0.1274], ["C", 0.5, 0.8333, 0.1274], ["C", 0.5, 0.3333, 0.1274], ["C", 0.6667, 0.6667, 0.1274], ["C", 0.8333, 0.0, 0.1274], ["C", 0.6667, 0.1667, 0.1274], ["C", 0.8333, 0.5, 0.1274], ["C", 0.0, 0.8333, 0.1274], ["C", 0.0, 0.3333, 0.1274], ["Si", 0.1667, 0.6667, 0.1699], ["Si", 0.3333, 0.0, 0.1699], ["Si", 0.1667, 0.1667, 0.1699], ["Si", 0.3333, 0.5, 0.1699], ["Si", 0.5, 0.8333, 0.1699], ["Si", 0.5, 0.3333, 0.1699], ["Si", 0.6667, 0.6667, 0.1699], ["Si", 0.8333, 0.0, 0.1699], ["Si", 0.6667, 0.1667, 0.1699], ["Si", 0.8333, 0.5, 0.1699], ["Si", 0.0, 0.8333, 0.1699], ["Si", 0.0, 0.3333, 0.1699], ["C", 1.0, 0.5, 0.1839], ["C", 0.1667, 0.8333, 0.1839], ["C", 0.0, 0.0, 0.1839], ["C", 0.1667, 0.3333, 0.1839], ["C", 0.3333, 0.6667, 0.1839], ["C", 0.3333, 0.1667, 0.1839], ["C", 0.5, 0.5, 0.1839], ["C", 0.6667, 0.8333, 0.1839], ["C", 0.5, 1.0, 0.1839], ["C", 0.6667, 0.3333, 0.1839], ["C", 0.8333, 0.6667, 0.1839], ["C", 0.8333, 0.1667, 0.1839], ["Si", 1.0, 0.5, 0.2265], ["Si", 0.1667, 0.8333, 0.2265], ["Si", 0.0, 0.0, 0.2265], ["Si", 0.1667, 0.3333, 0.2265], ["Si", 0.3333, 0.6667, 0.2265], ["Si", 0.3333, 0.1667, 0.2265], ["Si", 0.5, 0.5, 0.2265], ["Si", 0.6667, 0.8333, 0.2265], ["Si", 0.5, 1.0, 0.2265], ["Si", 0.6667, 0.3333, 0.2265], ["Si", 0.8333, 0.6667, 0.2265], ["Si", 0.8333, 0.1667, 0.2265], ["C", 0.1667, 0.6667, 0.2407], ["C", 0.3333, 0.0, 0.2407], ["C", 0.1667, 0.1667, 0.2407], ["C", 0.3333, 0.5, 0.2407], ["C", 0.5, 0.8333, 0.2407], ["C", 0.5, 0.3333, 0.2407], ["C", 0.6667, 0.6667, 0.2407], ["C", 0.8333, 0.0, 0.2407], ["C", 0.6667, 0.1667, 0.2407], ["C", 0.8333, 0.5, 0.2407], ["C", 0.0, 0.8333, 0.2407], ["C", 0.0, 0.3333, 0.2407], ["H", 0.1667, 0.6667, 0.2648], ["H", 0.3333, 0.0, 0.2648], ["H", 0.1667, 0.1667, 0.2648], ["H", 0.3333, 0.5, 0.2648], ["H", 0.5, 0.8333, 0.2648], ["H", 0.5, 0.3333, 0.2648], ["H", 0.6667, 0.6667, 0.2648], ["H", 0.8333, 0.0, 0.2648], ["H", 0.6667, 0.1667, 0.2648], ["H", 0.8333, 0.5, 0.2648], ["H", 0.0, 0.8333, 0.2648], ["H", 0.0, 0.3333, 0.2648], ["O", 0.1699, 0.6877, 0.849], ["O", 0.6454, 0.8328, 0.8521], ["Zr", 0.7169, 0.6474, 0.7451], ["O", 0.8377, 0.1682, 0.9613], ["Zr", 0.8549, 0.9107, 0.8674], ["O", 0.0277, 0.2125, 0.7111], ["O", 0.6809, 0.8299, 0.9637], ["O", 0.5588, 0.5296, 0.8861], ["O", 0.5633, 0.7653, 0.9095], ["O", 0.7846, 0.5025, 0.754], ["O", 0.9493, 0.0824, 0.8402], ["O", 0.8792, 0.5147, 0.8578], ["Zr", 0.9827, 0.7134, 0.8356], ["O", 0.4983, 0.9944, 0.6529], ["O", 0.862, 0.6861, 0.9617], ["Zr", 0.2297, 0.6977, 0.6861], ["O", 0.0991, 0.9967, 0.7095], ["Zr", 0.4507, 0.3644, 0.7992], ["O", 0.3889, 0.8381, 0.7111], ["Y", 0.696, 0.2731, 0.7491], ["O", 0.9308, 0.7789, 0.7539], ["O", 0.7187, 0.8421, 0.7654], ["O", 0.1692, 0.8358, 0.9639], ["O", 0.3369, 0.6675, 0.6527], ["O", 0.3303, 0.1764, 0.9641], ["O", 0.2689, 0.2207, 0.8285], ["O", 0.8076, 0.2969, 0.7034], ["O", 0.3373, 0.3122, 0.7065], ["O", 0.5083, 0.2585, 0.7739], ["Y", 0.9288, 0.9931, 0.7416], ["O", 0.2233, 0.9708, 0.9077], ["O", 0.7491, 0.4739, 0.9131], ["O", 0.2011, 0.61, 0.7576], ["O", 0.6592, 0.172, 0.9126], ["O", 0.6561, 0.3148, 0.9647], ["Y", 0.2536, 0.6233, 0.806], ["O", 0.8119, 0.7489, 0.8286], ["O", 0.5361, 0.6792, 0.7203], ["O", 0.6448, 0.3051, 0.6535], ["Zr", 0.466, 0.6423, 0.8751], ["Zr", 0.9923, 0.818, 0.6837], ["O", 0.9928, 0.3514, 0.9116], ["Zr", 0.0471, 0.7946, 0.9277], ["Zr", 0.2365, 0.1028, 0.8719], ["O", 0.1563, 0.3471, 0.9611], ["Zr", 0.6353, 0.104, 0.686], ["O", 0.8837, 0.7893, 0.9009], ["O", 0.1536, 0.4956, 0.7044], ["O", 0.0204, 0.1741, 0.7729], ["O", 0.0589, 0.6863, 0.7969], ["Zr", 0.1241, 0.3867, 0.7479], ["O", 0.5934, 0.4073, 0.8308], ["Y", 0.6725, 0.6464, 0.9325], ["O", 0.8229, 0.683, 0.6538], ["O", 0.4516, 0.2169, 0.8833], ["O", 0.333, 0.1857, 0.6538], ["O", 0.1565, 0.8159, 0.6547], ["O", 0.0155, 0.5085, 0.6531], ["O", 0.0813, 0.6374, 0.9117], ["O", 0.8123, 0.8094, 0.705], ["O", 0.9945, 0.491, 0.9637], ["O", 0.0939, 0.4107, 0.834], ["Zr", 0.0192, 0.1672, 0.9308], ["O", 0.6591, 0.8372, 0.6522], ["O", 0.5328, 0.1866, 0.7091], ["Zr", 0.626, 0.7483, 0.8088], ["O", 0.0529, 0.6958, 0.7085], ["O", 0.6499, 0.5199, 0.7049], ["O", 0.0717, 0.9142, 0.8537], ["O", 0.4993, 0.9976, 0.9628], ["O", 0.8204, 0.1659, 0.6537], ["Zr", 0.6382, 0.4021, 0.8735], ["O", 0.2632, 0.5479, 0.8935], ["Zr", 0.005, 0.6224, 0.7543], ["Zr", 0.0958, 0.2389, 0.8153], ["O", 0.512, 0.5038, 0.9628], ["O", 0.1356, 0.3091, 0.6529], ["O", 0.2591, 0.4109, 0.784], ["O", 0.0093, 0.0199, 0.9611], ["Zr", 0.5117, 0.334, 0.6846], ["O", 0.8509, 0.0297, 0.9047], ["O", 0.5097, 0.4987, 0.6529], ["O", 0.1531, 0.1897, 0.8968], ["O", 0.3272, 0.6653, 0.9637], ["Zr", 0.1684, 0.1752, 0.6838], ["O", 0.4334, 0.5987, 0.8294], ["O", 0.6697, 0.0301, 0.7281], ["O", 0.9463, 0.389, 0.7592], ["Y", 0.4357, 0.1237, 0.9325], ["Zr", 0.9806, 0.3419, 0.6804], ["Zr", 0.6284, 0.6811, 0.6802], ["O", 0.0198, 0.9942, 0.6534], ["Zr", 0.1764, 0.534, 0.9366], ["O", 0.5815, 0.5709, 0.7816], ["Zr", 0.8075, 0.3462, 0.9341], ["Zr", 0.0616, 0.504, 0.8713], ["O", 0.4737, 0.8015, 0.7882], ["Zr", 0.5201, 0.8315, 0.7436], ["Y", 0.6526, 0.9708, 0.9324]]}, "definitions": "The barrier for holes is the channel's valence edge less the insulator's, and that for electrons is the insulator's conduction edge less the channel's. By our own rule, the glass's valence edge passes over one filled level for every 20 anions, which in oxides usually puts it 0.2 to 0.7 eV under the highest, and with nitrogen can put it further. Its conduction edge passes over up to as many empty levels that are spread over fewer than ten atoms.", "run_times": ["r²SCAN and HSE06 on the channel's crystal (8 atoms): 8 s on 16 vCPUs (Intel Xeon).", "melt, quench and vibrations of the glass with PET-MAD, 6 runs (87 atoms): 726 to 2,023 s each on 4 vCPUs (AMD EPYC, Intel Xeon).", "r²SCAN relaxation of the glass in the DFT code, 6 runs (87 atoms): 100 to 357 s each on 16 vCPUs (AMD EPYC, Intel Xeon).", "levels of the glass in the DFT code, once with HSE06 and twice with dielectric-dependent PBE0, 6 runs (87 atoms): 132 to 382 s each on 16 vCPUs (AMD EPYC).", "melt and quench of the insulator on the channel with PET-MAD, 10 runs (267 atoms): 751 to 1,616 s each on 16 vCPUs (AMD EPYC, Intel Xeon).", "r²SCAN relaxation of the stack in the DFT code, 10 runs (363 atoms): 174 to 287 s each on 16 vCPUs (AMD EPYC, Intel Xeon)."]}